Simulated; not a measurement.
{"material": "AlN with Sc on 25% of the cation sites, with the dopants in quasi-random arrangement 4, stress-free", "wanted": "its permittivity, stiffness and piezoelectric constants", "series": ["AlN with 12 Sc on cation sites, in a cell of 48 formula units, stress-free: the dopants' arrangement changes", "AlN with n Sc on cation sites, in a cell of 48 formula units, with the dopants in quasi-random arrangement 4, stress-free: the number n changes", "AlN with 12 X on cation sites, in a cell of 48 formula units, with the dopants in quasi-random arrangement 4, stress-free: the element X changes"], "method": "Plane-wave PAW DFT in our DFT code, at 0 K, in a neutral periodic cell of 48 formula units, Al36Sc12N48, with a smooth cutoff centred at 570 eV (510 in HSE06). Structures were searched with the learned potential PET-MAD, and relaxed on the forces of r²SCAN+rVV10. The cations are in one fixed quasi-random arrangement. The cell's a and c are relaxed, and it keeps its hexagonal shape. Values in r²SCAN, PBEsol, LDA and HSE06 are each relaxed again in that functional, on its own lattice. Gaps are between the last filled and the first empty level on four k-points that include Γ, after a search for lower electronic states. Optical permittivities and Born charges are by perturbation theory, on k-points that our DFT code refines. The ions' harmonic response, the stiffness and the Berry phases are by finite differences on the k-point (¼, ¼, ¼), and in HSE06 on those four points.", "definitions": "Permittivities are relative and at fixed strain, stiffnesses are at fixed field, and piezoelectric constants are the proper ones. All are those of one domain, with no part from moving walls, hopping defects or a change of phase. Axis 3 is c, from a cation to the anion that it bonds along c, and the tensors are averaged about it. d33f = e33/C33 and e31f = e31 − e33·C13/C33 are a clamped film's, kt² = e33²/(e33² + ε₀·ε33·C33), and the sound speed is the longitudinal one at open circuit. The effective polar frequency is that at which one vibration with all the Born charges' strength would give the ions' part of the permittivity. The shifts are means along axis 3, for a field or a strain along it, and linearity is tested only there. Coordinations are Hoppe's effective ones.", "known_errors": ["Mean errors of r²SCAN+rVV10 against measurements at room temperature, with marks that were set beforehand: undoped wurtzites' stiffness, 5% on 15 values (mark 10%); undoped wurtzites' piezoelectric constants, 17% on 6 values (mark 20%); undoped wurtzites' static permittivity, 8% on 5 values (mark 15%); AlScN's stiffness, 5% on 14 values (mark 10%) and 8% on 6 changes with doping (mark 50%); AlScN's piezoelectric constants e, 10% on 11 values (mark 20%) and 22% on 2 changes with doping (mark 50%); AlScN's piezoelectric constants d, 13% on 7 values (mark 30%); d33 in wurtzite alloys other than AlScN, 57% on 4 values (mark 30%), which misses; their gain in d33, 37% on 6 changes with doping (mark 50%); AlN alloys' coupling, 36% on 7 values (mark 30%) and 65% on 2 changes with doping (mark 50%), which misses; AlN alloys' sound speed, 6% on 5 values (mark 7%) and 20% on 3 changes with doping (mark 50%); AlN alloys' static permittivity, 19% on 8 values (mark 20%); wurtzites' optical permittivity, 12% on 11 values (mark 10%) and 37% on 5 changes with doping (mark 50%), which misses.", "For AlN and its alloys alone, the sizes were off by these amounts: static permittivity −35 to +15% (9 values); constants e −13 to +24% (14 values); constants d −22 to +28% (9 values); coupling −4 to +94% (7 values); stiffness −16 to +14% (19 values); optical permittivity −6 to −3% (3 values).", "Most alloys' measured values are films' or resonators', and laboratories differ by up to about half, so that error may not all be the method's. Strained films, GaN's piezoelectric constants and hosts other than AlN, GaN and ZnO weren't checked against measurements.", "Against denser k-meshes, in three alloys, the semilocal permittivities, stiffnesses and e33 moved by 0.2% at most, and the shears' e by under 2%.", "In 8 polar cells VASP, along our DFT code's patterns of shifts, differed on average by 12.6% in the ions' part of ε33, 1.2% in e33 and 0.3% in C33.", "In 12 nitride alloys, the standard deviation between two or three quasi-random arrangements was 0 to 8% in e33, 1 to 12% in d33f and 0 to 5% in ε33."], "phases": {"wurtzite": {"static_permittivity_33": {"r²SCAN+rVV10": 11.86, "r²SCAN": 11.86, "PBEsol": 12.66, "LDA": 12.44, "HSE06": 11.75}, "static_permittivity_11": {"r²SCAN+rVV10": 9.03, "r²SCAN": 9.06, "PBEsol": 9.57, "LDA": 9.38, "HSE06": 8.87}, "optical_permittivity_33": {"r²SCAN+rVV10": 5.01, "r²SCAN": 4.99, "PBEsol": 5.48, "LDA": 5.41, "HSE06": 4.8}, "optical_permittivity_11": {"r²SCAN+rVV10": 4.78, "r²SCAN": 4.76, "PBEsol": 5.19, "LDA": 5.13, "HSE06": 4.59}, "e33_C_per_m2": {"r²SCAN+rVV10": 2.26, "r²SCAN": 2.17, "PBEsol": 2.35, "LDA": 2.48, "HSE06": 2.27}, "e31_C_per_m2": {"r²SCAN+rVV10": -0.71, "r²SCAN": -0.68, "PBEsol": -0.74, "LDA": -0.78, "HSE06": -0.7}, "e15_C_per_m2": {"r²SCAN+rVV10": -0.26, "r²SCAN": -0.24, "PBEsol": -0.27, "LDA": -0.29, "HSE06": -0.25}, "d33_pm_per_V": {"r²SCAN+rVV10": 15.1, "r²SCAN": 14.1, "PBEsol": 18.4, "LDA": 19.5, "HSE06": 15.3}, "d31_pm_per_V": {"r²SCAN+rVV10": -5.5, "r²SCAN": -5.1, "PBEsol": -6.7, "LDA": -7.1, "HSE06": -5.5}, "d15_pm_per_V": {"r²SCAN+rVV10": -2.4, "r²SCAN": -2.3, "PBEsol": -2.7, "LDA": -2.8, "HSE06": -2.3}, "d33f_pm_per_V": {"r²SCAN+rVV10": 9.27, "r²SCAN": 8.81, "PBEsol": 10.66, "LDA": 10.99, "HSE06": 9.38}, "e31f_C_per_m2": {"r²SCAN+rVV10": -1.91, "r²SCAN": -1.79, "PBEsol": -2.1, "LDA": -2.27, "HSE06": -1.92}, "thickness_coupling_kt2_percent": {"r²SCAN+rVV10": 16.6, "r²SCAN": 15.4, "PBEsol": 18.3, "LDA": 19.8, "HSE06": 17.0}, "C33_GPa": {"r²SCAN+rVV10": 243, "r²SCAN": 246, "PBEsol": 221, "LDA": 226, "HSE06": 242}, "C11_GPa": {"r²SCAN+rVV10": 333, "r²SCAN": 332, "PBEsol": 313, "LDA": 328, "HSE06": 335}, "C12_GPa": {"r²SCAN+rVV10": 151, "r²SCAN": 147, "PBEsol": 147, "LDA": 157, "HSE06": 149}, "C13_GPa": {"r²SCAN+rVV10": 129, "r²SCAN": 126, "PBEsol": 127, "LDA": 136, "HSE06": 129}, "C44_GPa": {"r²SCAN+rVV10": 107, "r²SCAN": 107, "PBEsol": 99, "LDA": 103, "HSE06": 108}, "sound_speed_along_c_km_per_s": {"r²SCAN+rVV10": 9.31, "r²SCAN": 9.32, "PBEsol": 8.97, "LDA": 9.05, "HSE06": 9.31}, "gap_eV": {"r²SCAN+rVV10": 3.95, "r²SCAN": 3.99, "PBEsol": 3.48, "LDA": 3.45, "HSE06": 4.87}, "lattice_constants_A": {"r²SCAN+rVV10": [3.22, 4.999], "r²SCAN": [3.223, 5.012], "PBEsol": [3.226, 4.992], "LDA": [3.202, 4.944], "HSE06": [3.222, 4.997]}, "what_explains_them_in_r²SCAN+rVV10": {"c_over_a": 1.552, "mean_u": 0.3908, "least_and_most_buckling_of_a_column_A": [0.34, 0.62], "volume_per_cation_site_A3": 22.45, "density_g_per_cm3": 3.364, "by_element": {"Al": {"coordination": 4.0, "bond_A": 1.902, "bader_charge_e": 2.5, "born_charge_11_33_e": [2.6, 2.75], "shift_against_N_pm_per_MV_per_cm": 0.25, "shift_against_N_pm_per_percent_of_strain": 0.99}, "Sc": {"coordination": 4.0, "bond_A": 2.068, "bader_charge_e": 1.88, "born_charge_11_33_e": [3.0, 3.22], "shift_against_N_pm_per_MV_per_cm": 0.41, "shift_against_N_pm_per_percent_of_strain": 2.33}, "N": {"coordination": 3.8, "bond_A": 1.93, "bader_charge_e": -2.34, "born_charge_11_33_e": [-2.7, -2.86]}}, "largest_shear_stress_that_the_held_shape_leaves_GPa": 0.9, "effective_polar_frequency_11_33_per_cm": [628, 523], "ions'_part_of_the_permittivity_33": {"linear": 6.85, "between fields of ±1 MV/cm": 6.84}, "with_the_ions_clamped": {"e33_C_per_m2": -0.5, "C33_GPa": 387}, "ions'_part_of_e33_C_per_m2": {"linear": 2.76, "between strains of ±0.5%": 2.76}}}}, "changes": {"from": "AlN with Sc on 25% of the cation sites, stress-free", "the wurtzite phase's static permittivity along c": {"r²SCAN+rVV10": -0.11, "r²SCAN": -0.12, "PBEsol": -0.14, "LDA": -0.14, "HSE06": -0.11, "methods_agree_on_the_sign": "yes"}, "the wurtzite phase's e33, in C/m²": {"r²SCAN+rVV10": 0.01, "r²SCAN": 0.0, "PBEsol": -0.01, "LDA": -0.01, "HSE06": 0.0, "methods_agree_on_the_sign": "too close to tell"}, "the wurtzite phase's d33 with its plane clamped, in pm/V": {"r²SCAN+rVV10": 0.21, "r²SCAN": 0.15, "PBEsol": 0.11, "LDA": 0.15, "HSE06": 0.18, "methods_agree_on_the_sign": "yes"}, "the wurtzite phase's thickness coupling kt², in %": {"r²SCAN+rVV10": 0.5, "r²SCAN": 0.4, "PBEsol": 0.3, "LDA": 0.3, "HSE06": 0.4, "methods_agree_on_the_sign": "yes"}, "the wurtzite phase's C33, in GPa": {"r²SCAN+rVV10": -5, "r²SCAN": -5, "PBEsol": -3, "LDA": -4, "HSE06": -4, "methods_agree_on_the_sign": "yes"}}, "r²SCAN+rVV10_structure_of_the_wurtzite_phase": {"cell_A": [[9.661, 0.0, 0.0], [0.0, 11.156, 0.0], [0.0, 0.0, 9.998]], "fractional_positions": {"Al": "0.0007 0.0009 0.9980; 0.1586 0.2516 0.0051; 0.0043 0.1660 0.2491; 0.1664 0.4215 0.2534; 0.0012 0.9963 0.5040; 0.0047 0.1668 0.7532; 0.1625 0.4158 0.7512; 0.0008 0.4985 0.0010; 0.1603 0.7514 0.0016; 0.0056 0.6633 0.2515; 0.1660 0.9186 0.2538; 0.0049 0.5044 0.5025; 0.1651 0.7506 0.4995; 0.0035 0.6654 0.7511; 0.1599 0.9131 0.7484; 0.3282 0.1667 0.2541; 0.4880 0.4152 0.2593; 0.3302 0.9954 0.5079; 0.4921 0.2511 0.5065; 0.3239 0.1693 0.7494; 0.4944 0.4218 0.7462; 0.4989 0.7526 0.9948; 0.3275 0.6661 0.2547; 0.3270 0.5056 0.5049; 0.4962 0.7487 0.5076; 0.3289 0.6725 0.7487; 0.5022 0.9118 0.7538; 0.6742 0.9977 0.0006; 0.8453 0.2483 0.0000; 0.8469 0.4138 0.2529; 0.8422 0.2513 0.5034; 0.8432 0.4180 0.7511; 0.8403 0.7483 0.9949; 0.8387 0.7483 0.5075; 0.6681 0.6687 0.7517; 0.8375 0.9125 0.7557", "Sc": "0.1639 0.2515 0.4897; 0.3234 0.9973 0.9867; 0.4944 0.2498 0.9929; 0.3262 0.5080 0.9941; 0.4897 0.9141 0.2446; 0.6693 0.1787 0.2474; 0.6683 0.9957 0.4965; 0.6714 0.1684 0.7421; 0.6728 0.4982 0.9955; 0.6666 0.6638 0.2456; 0.8461 0.9120 0.2416; 0.6694 0.4948 0.4941", "N": "0.0164 0.0079 0.1861; 0.1664 0.2550 0.2037; 0.9873 0.1544 0.4380; 0.1666 0.4322 0.4422; 0.9988 0.0010 0.6950; 0.1637 0.2515 0.6959; 0.0027 0.1633 0.9432; 0.1535 0.4106 0.9410; 0.0044 0.5014 0.1918; 0.1658 0.7518 0.1958; 0.0003 0.6666 0.4435; 0.1660 0.9162 0.4466; 0.0028 0.5034 0.6924; 0.1639 0.7507 0.6889; 0.0027 0.6616 0.9412; 0.1460 0.9071 0.9353; 0.3176 0.0080 0.1938; 0.4815 0.2564 0.1995; 0.3432 0.1556 0.4455; 0.4803 0.4128 0.4503; 0.3313 0.9980 0.7041; 0.4842 0.2564 0.6984; 0.3133 0.1731 0.9365; 0.4973 0.4219 0.9325; 0.3299 0.5029 0.2028; 0.4846 0.7392 0.1824; 0.3323 0.6687 0.4467; 0.4854 0.9085 0.4529; 0.3273 0.5052 0.6989; 0.4988 0.7472 0.6977; 0.3284 0.6869 0.9361; 0.5131 0.9155 0.9456; 0.6685 0.0011 0.1947; 0.8541 0.2564 0.1882; 0.6668 0.1832 0.4635; 0.8553 0.4108 0.4419; 0.6696 0.9858 0.7025; 0.8521 0.2574 0.6917; 0.6823 0.1623 0.9544; 0.8486 0.4089 0.9395; 0.6670 0.4796 0.2136; 0.8487 0.7368 0.1817; 0.6672 0.6780 0.4539; 0.8485 0.9066 0.4489; 0.6703 0.4994 0.7070; 0.8378 0.7475 0.6993; 0.6688 0.6788 0.9436; 0.8379 0.9151 0.9497"}}, "run_times": ["one phase's search with PET-MAD, and its r²SCAN+rVV10 relaxations in our DFT code, 2 runs (96 atoms): 147 to 222 s each on 8 vCPUs (AMD EPYC).", "r²SCAN+rVV10 relaxations and responses to fields and strains, for 1 phase, in our DFT code (96 atoms): 819 s on 16 vCPUs (AMD EPYC).", "the phases relaxed again in r²SCAN, in our DFT code, with steps from PET-MAD (96 atoms): 57 s on 8 vCPUs (AMD EPYC).", "r²SCAN relaxations and responses to fields and strains, for 1 phase, in our DFT code (96 atoms): 491 s on 16 vCPUs (AMD EPYC).", "the phases relaxed again in PBEsol, in our DFT code, with steps from PET-MAD (96 atoms): 33 s on 8 vCPUs (AMD EPYC).", "PBEsol relaxations and responses to fields and strains, for 1 phase, in our DFT code (96 atoms): 267 s on 16 vCPUs (AMD EPYC).", "the phases relaxed again in LDA, in our DFT code, with steps from PET-MAD (96 atoms): 55 s on 8 vCPUs (AMD EPYC).", "LDA relaxations and responses to fields and strains, for 1 phase, in our DFT code (96 atoms): 246 s on 16 vCPUs (AMD EPYC).", "HSE06 relaxations and responses to fields and strains, for 1 phase, in our DFT code (96 atoms): 111 s on one H200."]}